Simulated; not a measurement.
{"formula": "LaScNi4Ga2", "space_group": "P-6m2", "property": "Bader charges", "method": {"name": "r²SCAN, with Bader's analysis of the density", "program": "our DFT code", "known_error": "In our tests on over 100 crystals, our DFT code's and VASP's mean charges of an element differed by 0.01 e in the median, and by about 0.3 e at most, in perchlorates, where our DFT code's match a calculation with all the electrons."}, "notes": ["A Bader charge is not an oxidation state: in a salt it's usually smaller, and in an alloy it also counts how the atoms share the space.", "Our own script averages the atoms' charges, and gives any maximum of the density on a bond between two like atoms of a non-metal or metalloid to those atoms.", "Electrons between the atoms, as in an electride, count as an atom's unless the density has a maximum there."], "structure": {"cell": {"a": 4.117, "c": 8.799}, "sites": [["La", "1a", 0, 0, 0], ["Sc", "1d", "1/3", "2/3", 0.5], ["Ni", "2g", 0, 0, 0.3379], ["Ni", "2h", "1/3", "2/3", 0.214], ["Ga", "2i", "2/3", "1/3", 0.278]], "relaxed_in": "r²SCAN", "starting_structure": "a calculated one from the Open Quantum Materials Database"}, "values": {"mean_charges_e": {"La": 1.37, "Sc": 1.58, "Ni": -0.7, "Ga": -0.08}, "mean_basin_volumes_Å3": {"La": 22.5, "Sc": 10.7, "Ni": 15.8, "Ga": 16.4}}, "ground_state": {"method": "r²SCAN", "program": "our DFT code", "energy_above_hull_meV_per_atom": 42, "magnetic_order": "none"}, "run_times": {"this_property": ["Our DFT code, r²SCAN single point with Bader charges (8 atoms, 864 k-points): 35 s on 4 vCPUs (AMD EPYC)."]}}